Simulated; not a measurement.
{"material": "amorphous Hf₆₈Al₁₇Si₁₅ oxynitride with 50% N", "nominal_atomic_percent": {"Al": 6.71, "Hf": 26.86, "N": 30.25, "O": 30.25, "Si": 5.92}, "how_its_cells_were_made": "The learned potential PET-MAD-S 1.6 cooled 6 melts of about 102 atoms (starting temperature 4300 to 4500 K) at 94 to 98 K/ps, with its pressure corrected to DFT's, to 45% of their starting temperature, and then to 300 K in a few ps. VASP, in r²SCAN+rVV10 without spin, then relaxed each glass's atoms and volume at 0 K. Springs kept the hot anions from pairing. So fast a quench leaves more disorder than a real glass has, and the composition may really crystallise or unmix.", "cell": "Number 3 of 6. One cell's values scatter about the glass's.", "atoms_in_the_cell": {"Al": 6, "Hf": 27, "N": 30, "O": 30, "Si": 6}, "structure": {"method": "A learned potential's quench, last relaxed in r²SCAN+rVV10 by our DFT code.", "cubic_cell_side_angstrom": 10.658, "positions_angstrom": {"Al": [[4.7, 1.66, 4.56], [0.49, 6.98, 1.28], [3.73, 3.49, 7.14], [9.37, 0.53, 0.39], [8.01, 8.84, 1.86], [7.16, 5.29, 5.69]], "Hf": [[2.2, 3.67, 4.07], [3.63, 9.2, 9.45], [8.85, 8.02, 6.29], [7.09, 2.21, 7.02], [10.08, 2.86, 5.86], [9.45, 7.89, 9.84], [5.24, 0.2, 1.64], [3.56, 6.63, 5.72], [3.23, 6.22, 1.88], [6.01, 7.47, 4.19], [5.47, 9.99, 6.37], [8.11, 5.78, 2.23], [3.25, 9.18, 4.15], [9.92, 0.09, 7.42], [2.29, 0.92, 6.57], [0.46, 1.21, 3.12], [0.27, 8.65, 4.08], [3.33, 5.98, 9.26], [8.2, 10.63, 4.54], [7.01, 9.69, 9.35], [1.72, 9.76, 1.23], [5.26, 3.56, 1.85], [5.87, 6.74, 0.29], [4.66, 1.28, 9.01], [5.97, 4.06, 9.56], [1.15, 1.53, 9.51], [8.99, 3.96, 10.21]], "N": [[0.38, 0.62, 1.11], [1.26, 10.06, 7.53], [9.34, 7.03, 1.26], [8.45, 9.62, 0.23], [0.06, 7.47, 7.77], [0.33, 3.24, 10.4], [7.23, 4.92, 0.44], [10.64, 4.8, 6.81], [6.51, 0.54, 8.05], [6.71, 7.38, 2.08], [7.34, 7.51, 9.66], [7.2, 8.96, 5.35], [2.84, 2.17, 8.17], [1.35, 5.4, 1.48], [8.79, 1.26, 6.23], [4.76, 1.86, 2.76], [3.81, 0.22, 5.22], [1.87, 8.16, 5.52], [2.63, 0.11, 10.25], [9.86, 9.61, 5.56], [1.44, 10.17, 3.43], [3.75, 7.5, 0.1], [5.33, 3.04, 7.88], [3.99, 7.17, 3.54], [5.3, 10.15, 10.33], [4.43, 4.97, 0.36], [4.63, 8.35, 5.57], [5.44, 5.91, 8.79], [1.24, 2.05, 4.98], [9.15, 1.71, 3.52]], "O": [[3.34, 5.19, 7.24], [6.29, 1.19, 5.29], [3.78, 3.04, 5.37], [9.6, 4.01, 1.82], [2.82, 7.76, 8.03], [9.21, 9.31, 3.09], [10.62, 4.27, 4.29], [1.41, 2.9, 2.33], [5.82, 8.5, 7.95], [7.53, 6.49, 7.04], [1.52, 7.83, 2.43], [8.38, 2.02, 0.86], [7.96, 3.8, 5.94], [0.67, 8.33, 0.04], [1.92, 5.53, 4.9], [10.13, 6.85, 4.95], [9.86, 0.75, 9.37], [3.73, 9.76, 2.18], [7.72, 6.15, 4.25], [7.22, 3.64, 2.75], [7.82, 3.26, 8.82], [1.45, 5.52, 9.12], [5.49, 5.78, 5.39], [8.74, 9.12, 8.08], [5.32, 2.37, 0.08], [0.37, 1.89, 7.47], [9.56, 5.7, 9.28], [3.97, 10.4, 7.79], [6.81, 10.15, 2.64], [3.77, 4.46, 2.92]], "Si": [[0.66, 3.91, 1.25], [8.52, 2.72, 2.35], [0.17, 5.79, 8.17], [1.45, 8.39, 7.19], [6.53, 7.03, 8.24], [0.3, 5.5, 5.3]]}}, "density": {"method": "The volume that VASP's r²SCAN+rVV10 gave after the learned potential's quench.", "known_error": "It was 4% from the measured density (root mean square) in 45 oxide glasses and dense films.", "g_per_cm3": 8.3}, "thermal_conductivity": {"method": "Calculated by the harmonic theory of Allen and Feldman, in r²SCAN+rVV10 without spin, by our plane-wave PAW DFT code. That relaxed the cell's atoms again at its volume, to 0.003 eV/Å, and found its force constants by perturbation theory, at 500 eV and Γ. They were interpolated to 4×4×4 wavevectors, with the long-ranged forces of the Born charges. A mode's diffusivity sums its couplings to the others by the heat flux, and we gave that sum's delta function a Gaussian's standard deviation of 1.3 meV, which is four spacings of the lower half of the modes. The modes have Bose–Einstein statistics, and the structure is frozen at every temperature. Anharmonicity, the long free paths of sound waves, any electrons' heat and a film's interfaces are left out.", "known_error": "It usually reads low, and it failed its check on films. For about 55 bulk oxide glasses at room temperature, it gave a median 0.8 of the measured value, and 0.65 to 1.1 for eight in ten. About a quarter of those were measured as diffusivities, which we multiplied by our own heat capacities. For 19 oxide and nitride films the median was 0.8 too, but that range was 0.5 to 1.6, and it predicted the changes between one laboratory's films no better than assuming none. In–Zn and In–Ga–Zn oxides read 0.45 to 0.75, and no oxide of Hf or Zr could be checked. Other temperatures are nearly unchecked, and the cold values can be much lower still, as Si₃N₄'s was at 100 K.", "at_300_k_w_per_m_k": 0.735, "along_x_y_and_z_at_300_k_w_per_m_k": [0.729, 0.773, 0.703], "by_temperature_w_per_m_k": {"100 K": 0.336, "150 K": 0.471, "200 K": 0.584, "250 K": 0.67, "300 K": 0.735, "400 K": 0.819, "500 K": 0.868, "600 K": 0.897}}, "dielectric_response": {"method": "Perturbation theory in r²SCAN+rVV10 by our DFT code, on a shifted 2×2×2 mesh, with the ions' part from the harmonic modes at Γ. One soft mode can dominate that part in a cell.", "known_error": "These weren't themselves checked against measurements. In 356 oxide cells both constants were a median 2% above those of a method in VASP, whose static constant erred by about 25% against measured oxides. That one was 1.6 to 1.8 times too high for five of nine films with much La or Zr, and only 0.4 to 0.6 of the four highest measured constants, those of Nb₂O₅, SrTa₂O₆, LaLuO₃ and a bismuth borate.", "electronic_dielectric_constant": 5.3, "static_dielectric_constant": 22.3, "mean_born_charges_e": {"Al": 2.92, "Hf": 4.69, "N": -3.05, "O": -2.47, "Si": 3.55}}, "run_times": ["r²SCAN+rVV10 relaxation, perturbation theory with a field and Allen–Feldman sums in our DFT code (99 atoms): 737 s on 16 vCPUs (AMD EPYC)."]}